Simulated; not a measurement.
{"formula": "SrSnSi3O9", "space_group": "P-6c2", "property": "Mössbauer parameters", "of": {"nucleus": "119Sn"}, "method": {"name": "r²SCAN", "program": "dft", "known_error": "In our tests its isomer shifts missed 27 measured ones by 0.12 mm/s on average, and its splittings were typically a quarter off, and too large for tin(II)."}, "notes": ["The parameters are for atoms at rest. Velocities are for the γ ray of 23.87 keV. The splitting has the sign of eQVzz, for the excited level's tabulated quadrupole moment Q of −132 mb (Stone, IAEA, INDC(NDS)-0833, 2021).", "The isomer shift is against CaSnO₃ or SnO₂, from the density at the nucleus by a straight line that is fitted to the measured shifts of 27 sites. How well it ranks similar crystals hasn't been tested.", "Spin–orbit coupling is left out, which can move the gradients at and beside Sn. In our tests it moved some heavy elements' by next to nothing, and Bi's in Bi₂Se₃ by over half.", "The remaining notes are on the crystal's structure and ground state.", "The gap in r²SCAN is typically 20 to 30% too narrow, by our tests."], "structure": {"cell": {"a": 6.614, "c": 9.902}, "sites": [["Sr", "2a", 0, 0, 0], ["Sn", "2c", "1/3", "2/3", 0], ["Si", "6k", 0.4379, 0.0497, 0.25], ["O", "6k", 0.4157, 0.2852, 0.25], ["O", "12l", 0.0873, 0.3969, 0.1135]], "relaxed_in": "r²SCAN", "starting_structure": "a guess, made by putting other elements into another crystal's structure, and relaxing or resizing it with learned potentials"}, "values": {"sites": {"Sn": {"isomer_shift_mm_per_s": -0.16, "quadrupole_splitting_mm_per_s": 0.02, "Vzz_1e21_V_per_m2": -0.2, "asymmetry": 0, "Vzz_axis": "along c"}}}, "ground_state": {"method": "r²SCAN", "program": "dft", "energy_above_hull_meV_per_atom": 0, "magnetic_order": "none"}, "notes_on_the_results": {"notes": ["By Löwdin's projections, Sn's valence shell holds 0.75 s and 1.40 p electrons, of which the p orbital along the axis of Vzz holds 0.47 electrons, and the two across it 0.46 each on average. These counts move charge from anions to cations, so they compare only between sites with like neighbours, and to about 0.03 electron. In our tests an imbalance of under 0.2 electron followed the gradient poorly. In a few test crystals an s electron was worth about +3.6 mm/s of shift, and a p electron −0.4."]}, "run_times": {"this_property": ["r²SCAN single point with electric field gradients (28 atoms, 144 k-points): 29 s on 4 vCPUs (AMD EPYC).", "r²SCAN single point (28 atoms, 144 k-points): 46 s on 4 vCPUs (AMD EPYC).", "Together these used 5.0 vCPU-minutes."]}}